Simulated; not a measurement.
{"material": "CuZn(110) on OsB₂(110) (ruthenium diboride structure)", "family": "metal films on borides", "design": {"metal": "CuZn(110)", "substrate": "OsB2(110)"}, "interface": "CuZn(110) on OsB₂(110) (ruthenium diboride structure)", "metal_structure": "caesium chloride", "model": "A clean film on a clean face, at 0 K. It is strained to a common cell with at least six of its atoms to a layer, and never to a smaller one or a multiple of that, even where the two lattices match, so it usually meets the face at many different sites. The work of adhesion is the work to part them, or twice the metal's surface energy if that is less. The contact angle follows from it by the Young–Dupré equation.", "method": "r²SCAN+rVV10 with PAW at 450 eV, in the DFT code. The learned potential PET-MAD searched for the face's reconstruction and the film's placing, and DFT relaxed the lowest that it found, with the ceramic's lower half held and the film's outer layers rigid. There is no dipole correction. Each material's crystal and surface energy, and an insulator's band edges, were calculated once beforehand, and aren't among this design's timed runs.", "check_against_measurements": {"summary": "The work of adhesion was compared with published wetting, mostly read at second hand (Samsonov 1973, Passerone 2006 and 2007, and others). Nearly all is of liquid drops, whose works were divided by 0.78, the median ratio of the liquids' measured tensions to the calculated surface energies. On 18 pairs, changes were 1.21 J/m² off, against 1.36 for predicting none. All 18 were calculated to wet fully, though 13 were measured at over 90°, perhaps on oxidised faces. Each value is then twice the metal's surface energy, whatever the substrate. With one disputed pair, Cu on TiB₂, the method is no better than predicting no change. The height is unchecked. Those pairs are all on TiB₂, ZrB₂ and HfB₂, so the other borides are unchecked, as are films of Sb, Bi and compounds.", "properties": {"work of adhesion": {"bar": "missed, with an error in a change of 1.21 J/m² where at most 0.45 was allowed, and 55% of signs right where 80% were needed", "least_change_taken_as_resolved": "1.3 J/m²"}}}, "known_limit": "The work to part is the strained film's, while the metal's surface energy is the unstrained one. The contact angle, the cap on the work of adhesion and any interface energy therefore mix the two, and may be biased where the strain changes the film's area by over 5%, as it does in this cell. The size of that bias wasn't calculated.", "warnings": ["The film is perfectly ordered, and none of its elements is let gather at a face. Its contact angle is only formal."], "work_of_adhesion_J_per_m2": 3.04, "work_to_part_J_per_m2": 3.04, "work_to_part_before_sides_relax_J_per_m2": 3.31, "work_to_part_by_PET_MAD_J_per_m2": 2.41, "given_back_as_sides_relax_J_per_m2": {"film": 0.14, "ceramic": 0.13}, "contact_angle_degrees": 28, "metal_surface_energy_J_per_m2": 1.61, "ceramic_surface_energy_mean_of_both_faces_J_per_m2": 2.48, "first_layer_above_highest_ceramic_atom_angstrom": 1.75, "first_layer_to_nearest_ceramic_atom": {"Cu–B": {"least_angstrom": 2.13, "mean_angstrom": 2.19, "film_atoms": 6, "film_atoms_near_the_least": 6, "near_means_within_angstrom": 0.35}, "Cu–Os": {"least_angstrom": 2.67, "mean_angstrom": 2.79, "film_atoms": 6, "film_atoms_near_the_least": 5, "near_means_within_angstrom": 0.35}, "Zn–B": {"least_angstrom": 2.24, "mean_angstrom": 2.36, "film_atoms": 6, "film_atoms_near_the_least": 5, "near_means_within_angstrom": 0.35}, "Zn–Os": {"least_angstrom": 2.64, "mean_angstrom": 2.76, "film_atoms": 6, "film_atoms_near_the_least": 6, "near_means_within_angstrom": 0.35}}, "in_the_top_angstrom_of_a_cell_of_the_bare_face": "4 B and 2 Os", "area_angstrom2": 67.0, "film_principal_strains": [-0.0094, -0.0563], "angle_as_laid_between_film_shortest_in_plane_bond_and_face_shortest_repeat_degrees": 34.0, "k_mesh": [4, 3, 1], "crystals": ["OsB₂ is indexed in Pmmn, with a = 2.871 Å, b = 4.674 Å, c = 4.071 Å, as DFT relaxed it. It started from the Crystallography Open Database's entry 1510804, which PET-MAD relaxed first.", "CuZn is indexed in Pm-3m, with a = 2.906 Å, as DFT relaxed it. It started from the Crystallography Open Database's entry 9008814, which PET-MAD relaxed first."], "structure_relaxed_by_PET_MAD": {"cell_angstrom": [[-5.485, 4.071, 0.0], [-5.485, -8.143, 0.0], [0.0, 0.0, 27.402]], "elements": ["B", "B", "B", "B", "B", "B", "Os", "Os", "Os", "Os", "Os", "Os", "B", "B", "B", "B", "B", "B", "B", "B", "B", "B", "B", "B", "Os", "Os", "Os", "Os", "Os", "Os", "B", "B", "B", "B", "B", "B", "B", "B", "B", "B", "B", "B", "Os", "Os", "Os", "Os", "Os", "Os", "B", "B", "B", "B", "B", "B", "B", "B", "B", "B", "B", "B", "Os", "Os", "Os", "Os", "Os", "Os", "B", "B", "B", "B", "B", "B", "Zn", "Zn", "Zn", "Zn", "Zn", "Zn", "Cu", "Cu", "Cu", "Cu", "Cu", "Cu", "Zn", "Zn", "Zn", "Zn", "Zn", "Zn", "Cu", "Cu", "Cu", "Cu", "Cu", "Cu", "Zn", "Zn", "Zn", "Zn", "Zn", "Zn", "Cu", "Cu", "Cu", "Cu", "Cu", "Cu", "Zn", "Zn", "Zn", "Zn", "Zn", "Zn", "Cu", "Cu", "Cu", "Cu", "Cu", "Cu"], "positions_angstrom": [[-7.196, -2.596, 5.5], [-7.196, -6.668, 5.5], [-7.196, 1.475, 5.5], [-4.453, -5.548, 5.5], [-4.453, 2.595, 5.5], [-4.453, -1.476, 5.5], [-8.029, -0.624, 5.966], [-8.029, -4.695, 5.966], [-2.544, -0.624, 5.966], [-5.286, -7.52, 5.967], [-5.286, 0.622, 5.967], [-5.286, -3.449, 5.967], [-6.059, -1.456, 6.246], [-6.059, -5.528, 6.246], [-6.059, 2.615, 6.246], [-8.802, -2.616, 6.247], [-3.316, 1.455, 6.247], [-3.316, -2.616, 6.247], [-5.69, -2.594, 7.864], [-5.69, -6.666, 7.864], [-5.69, 1.477, 7.864], [-8.433, -1.477, 7.864], [-8.433, -5.548, 7.864], [-2.948, -1.477, 7.864], [-6.463, -0.621, 8.377], [-6.463, -4.693, 8.377], [-0.978, -0.621, 8.377], [-9.205, -3.449, 8.376], [-3.72, 0.622, 8.376], [-3.72, -3.449, 8.376], [-4.494, -5.542, 8.829], [-4.494, 2.6, 8.829], [-4.494, -1.471, 8.829], [-7.237, -2.6, 8.829], [-7.237, -6.672, 8.829], [-1.752, -2.6, 8.829], [-9.639, -2.594, 10.334], [-4.171, 1.472, 10.326], [-4.176, -2.595, 10.334], [-6.912, -1.474, 10.339], [-6.906, -5.539, 10.329], [-1.428, -1.472, 10.326], [-4.937, -4.702, 10.803], [-4.951, 3.441, 10.79], [-4.958, -0.637, 10.814], [-7.687, -3.437, 10.835], [-2.208, 0.632, 10.786], [-7.702, 0.632, 10.793], [-8.458, -1.473, 11.316], [-8.468, -5.545, 11.264], [-2.982, -1.471, 11.277], [-5.722, -2.6, 11.324], [-5.719, -6.663, 11.264], [-5.727, 1.476, 11.271], [-8.088, -2.586, 12.866], [-2.615, 1.479, 12.796], [-2.616, -2.594, 12.809], [-5.337, -5.565, 12.818], [-5.372, 2.589, 12.803], [-5.367, -1.478, 12.85], [-3.395, -4.686, 13.29], [-8.875, -4.7, 13.229], [-3.377, -0.589, 13.223], [-6.114, -3.472, 13.31], [-6.134, -7.544, 13.195], [-6.136, 0.613, 13.232], [-6.935, -1.463, 13.871], [-6.96, -5.552, 13.641], [-1.478, -1.469, 13.705], [-9.701, -2.636, 13.769], [-4.213, 1.473, 13.67], [-4.181, -2.572, 13.715], [-12.638, -3.764, 15.588], [-15.357, -7.789, 15.643], [-11.492, -6.123, 15.722], [-18.564, -8.444, 15.601], [-14.243, -10.085, 15.775], [-15.825, -4.352, 15.566], [-14.543, -2.227, 15.668], [-17.288, -6.395, 15.741], [-13.94, -5.838, 15.521], [-10.098, -3.994, 15.566], [-16.672, -9.93, 15.353], [-12.826, -8.183, 15.568], [-14.137, -4.024, 17.692], [-16.891, -8.099, 17.715], [-13.198, -6.663, 17.733], [-15.031, -1.213, 17.798], [-15.952, -10.711, 17.722], [-17.785, -5.276, 17.804], [-12.778, -2.002, 17.572], [-15.525, -6.049, 17.612], [-11.809, -4.614, 17.77], [-19.14, -7.346, 17.778], [-14.571, -8.668, 17.84], [-16.386, -3.275, 17.814], [-12.31, -3.284, 19.847], [-15.053, -7.355, 19.847], [-11.396, -5.998, 19.847], [-18.709, -8.712, 19.847], [-14.138, -10.069, 19.847], [-15.967, -4.641, 19.847], [-14.596, -2.605, 19.847], [-17.338, -6.676, 19.847], [-13.681, -5.319, 19.847], [-10.025, -3.962, 19.847], [-16.424, -9.391, 19.847], [-12.767, -8.034, 19.847], [-14.138, -3.962, 21.902], [-16.881, -8.034, 21.902], [-13.224, -6.676, 21.902], [-15.053, -1.248, 21.902], [-15.967, -10.748, 21.902], [-17.795, -5.319, 21.902], [-12.767, -1.926, 21.902], [-15.51, -5.998, 21.902], [-11.853, -4.641, 21.902], [-19.166, -7.355, 21.902], [-14.596, -8.712, 21.902], [-16.424, -3.284, 21.902]]}, "structure_relaxed_by_DFT": {"cell_angstrom": [[-5.485, 4.071, 0.0], [-5.485, -8.143, 0.0], [0.0, 0.0, 27.402]], "elements": ["B", "B", "B", "B", "B", "B", "Os", "Os", "Os", "Os", "Os", "Os", "B", "B", "B", "B", "B", "B", "B", "B", "B", "B", "B", "B", "Os", "Os", "Os", "Os", "Os", "Os", "B", "B", "B", "B", "B", "B", "B", "B", "B", "B", "B", "B", "Os", "Os", "Os", "Os", "Os", "Os", "B", "B", "B", "B", "B", "B", "B", "B", "B", "B", "B", "B", "Os", "Os", "Os", "Os", "Os", "Os", "B", "B", "B", "B", "B", "B", "Zn", "Zn", "Zn", "Zn", "Zn", "Zn", "Cu", "Cu", "Cu", "Cu", "Cu", "Cu", "Zn", "Zn", "Zn", "Zn", "Zn", "Zn", "Cu", "Cu", "Cu", "Cu", "Cu", "Cu", "Zn", "Zn", "Zn", "Zn", "Zn", "Zn", "Cu", "Cu", "Cu", "Cu", "Cu", "Cu", "Zn", "Zn", "Zn", "Zn", "Zn", "Zn", "Cu", "Cu", "Cu", "Cu", "Cu", "Cu"], "positions_angstrom": [[-7.196, -2.596, 5.5], [-7.196, -6.668, 5.5], [-7.196, 1.475, 5.5], [-4.453, -5.548, 5.5], [-4.453, 2.595, 5.5], [-4.453, -1.476, 5.5], [-8.029, -0.624, 5.966], [-8.029, -4.695, 5.966], [-2.544, -0.624, 5.966], [-5.286, -7.52, 5.967], [-5.286, 0.622, 5.967], [-5.286, -3.449, 5.967], [-6.059, -1.456, 6.246], [-6.059, -5.528, 6.246], [-6.059, 2.615, 6.246], [-8.802, -2.616, 6.247], [-3.316, 1.455, 6.247], [-3.316, -2.616, 6.247], [-5.69, -2.594, 7.864], [-5.69, -6.666, 7.864], [-5.69, 1.477, 7.864], [-8.433, -1.477, 7.864], [-8.433, -5.548, 7.864], [-2.948, -1.477, 7.864], [-6.463, -0.621, 8.377], [-6.463, -4.693, 8.377], [-0.978, -0.621, 8.377], [-9.205, -3.449, 8.376], [-3.72, 0.622, 8.376], [-3.72, -3.449, 8.376], [-4.494, -5.542, 8.829], [-4.494, 2.6, 8.829], [-4.494, -1.471, 8.829], [-7.237, -2.6, 8.829], [-7.237, -6.672, 8.829], [-1.752, -2.6, 8.829], [-9.655, -2.587, 10.317], [-4.183, 1.48, 10.312], [-4.186, -2.587, 10.321], [-6.924, -1.488, 10.324], [-6.919, -5.55, 10.314], [-1.441, -1.485, 10.314], [-4.947, -4.691, 10.8], [-4.962, 3.448, 10.788], [-4.968, -0.627, 10.806], [-7.703, -3.45, 10.812], [-2.219, 0.625, 10.779], [-7.709, 0.623, 10.794], [-8.464, -1.485, 11.303], [-8.467, -5.557, 11.267], [-2.988, -1.475, 11.278], [-5.729, -2.596, 11.308], [-5.723, -6.657, 11.256], [-5.729, 1.481, 11.274], [-8.115, -2.597, 12.852], [-2.633, 1.469, 12.804], [-2.64, -2.603, 12.806], [-5.374, -5.549, 12.814], [-5.39, 2.588, 12.808], [-5.391, -1.475, 12.844], [-3.416, -4.694, 13.236], [-8.894, -4.707, 13.193], [-3.403, -0.601, 13.208], [-6.143, -3.465, 13.244], [-6.134, -7.546, 13.154], [-6.151, 0.612, 13.207], [-6.942, -1.476, 13.841], [-6.959, -5.56, 13.697], [-1.488, -1.467, 13.724], [-9.717, -2.645, 13.741], [-4.216, 1.468, 13.701], [-4.194, -2.586, 13.728], [-12.776, -3.92, 15.479], [-15.514, -7.895, 15.557], [-11.576, -6.171, 15.681], [-18.653, -8.492, 15.595], [-14.366, -10.132, 15.71], [-15.928, -4.408, 15.574], [-14.625, -2.315, 15.733], [-17.396, -6.429, 15.75], [-14.089, -5.956, 15.53], [-10.172, -4.049, 15.494], [-16.869, -10.08, 15.49], [-12.934, -8.234, 15.494], [-14.18, -4.171, 17.659], [-16.937, -8.241, 17.662], [-13.181, -6.671, 17.716], [-14.957, -1.052, 17.784], [-15.943, -10.728, 17.753], [-17.708, -5.124, 17.768], [-12.836, -2.157, 17.576], [-15.574, -6.201, 17.602], [-11.802, -4.608, 17.704], [-19.046, -7.171, 17.737], [-14.564, -8.675, 17.786], [-16.291, -3.108, 17.804], [-12.311, -3.265, 19.822], [-15.054, -7.336, 19.822], [-11.397, -5.979, 19.822], [-18.711, -8.693, 19.822], [-14.14, -10.05, 19.822], [-15.968, -4.622, 19.822], [-14.597, -2.586, 19.822], [-17.339, -6.658, 19.822], [-13.683, -5.3, 19.822], [-10.026, -3.943, 19.822], [-16.425, -9.372, 19.822], [-12.768, -8.015, 19.822], [-14.14, -3.944, 21.876], [-16.882, -8.015, 21.876], [-13.226, -6.658, 21.876], [-15.054, -1.229, 21.876], [-15.968, -10.729, 21.876], [-17.796, -5.301, 21.876], [-12.768, -1.908, 21.877], [-15.511, -5.979, 21.877], [-11.854, -4.622, 21.877], [-19.168, -7.336, 21.877], [-14.597, -8.693, 21.877], [-16.425, -3.265, 21.877]]}, "run_times": ["search of a film's placings with PET-MAD (120 atoms): 111 s on 16 vCPUs (AMD EPYC).", "r²SCAN+rVV10 relaxation of a slab, 5 runs (48 to 120 atoms): 79 to 515 s each on 16 vCPUs (Intel Xeon)."]}